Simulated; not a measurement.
{"formula": "MgRuP", "space_group": "P4/nmm", "property": "plasma frequency and Fermi velocity", "method": {"name": "r²SCAN", "program": "The DFT code and BoltzTraP2 26.3.1", "known_error": "In our tests on 28 metals, its plasma frequencies missed the measured ones by 13% in the median and were mostly too high, most of all in the magnets Fe and FeSn, at 1.7 and 2.6 times the measured."}, "notes": ["BoltzTraP2 interpolated the bands from 205 irreducible k-points. The sums over the Fermi surface are at 300 K, without spin–orbit coupling. The plasma frequency is Drude's, unscreened. All electrons are taken to have one mean free path λ, which isn't calculated. Correlations that make electrons heavier are left out."], "caution": "The crystal's structure or ground state is in some doubt; see the notes after the results.", "structure": {"origin_choice": 2, "cell": {"a": 4.025, "c": 5.78}, "sites": [["Mg", "2c", 0.25, 0.25, 0.3335], ["Ru", "2a", 0.75, 0.25, 0], ["P", "2c", 0.25, 0.25, 0.7818]], "relaxed_in": "r²SCAN", "starting_structure": "a calculated one from the Alexandria database"}, "values": {"plasma_frequency_eV": 4.18, "rms_fermi_velocity_1e5_m_per_s": 4.46, "resistivity_times_mean_free_path_1e-16_ohm_m2": 13.8, "lowest_plasma_frequency_eV": 2.35, "highest_plasma_frequency_eV": 4.84, "resistivity_times_mean_free_path_along_best_axis_1e-16_ohm_m2": 10.4, "resistivity_times_mean_free_path_along_worst_axis_1e-16_ohm_m2": 38.7}, "ground_state": {"method": "r²SCAN", "program": "dft", "energy_above_hull_meV_per_atom": 51, "magnetic_order": "none"}, "notes_on_the_results": {"notes": ["The plasma frequency is 4.84 eV in the ab plane and 2.35 along c, with a root mean square of 4.18. On their own k-mesh, these sums have 0.52 states per eV and atom at the Fermi level.", "The resistivity times λ is 10.4 × 10⁻¹⁶ Ω m² in the ab plane and 38.7 along c, with a harmonic mean of 13.8.", "The remaining notes are on the crystal's structure and ground state.", "The crystal lies 51 meV per atom above another structure of this formula, one from OQMD in space group Pnma."]}, "run_times": {"this_property": ["r²SCAN single point with band energies, 3 runs (6 atoms, 490 k-points): from 11 s (bands at 90 k-points) to 22 s (bands at 320 k-points) on 4 vCPUs (Intel Xeon), summing to 50 s.", "BoltzTraP2, band interpolation and Boltzmann transport, 2 runs (6 atoms, 2 bands): 3 s (90 irreducible k-points) and 3 s (205 irreducible k-points) on 4 vCPUs (Intel Xeon).", "Together these used 3.7 vCPU-minutes."]}}